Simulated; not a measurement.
{"formula": "RhTiF6", "space_group": "P-1", "property": "effective masses", "method": {"name": "r²SCAN+U without spin–orbit coupling or phonons, as the bare bands' conductivity masses, averaged over each edge's carriers at 300 K", "program": "The DFT code and BoltzTraP2 26.3.1"}, "notes": ["A carrier's mass is the harmonic mean over directions.", "The distance to the next band is the least at one k-point, among the states within 0.1 eV of the edge.", "The moments are held in their order, which a real crystal may have lost at 300 K. Another order, even of nearly the same energy, can halve or double a heavy mass.", "Values are capped at 50 mₑ. A heavier mass is only rough, and the interpolation's noise can make it far too light.", "These masses can depend strongly on the U, and with the same U two codes differed by a quarter in one of our tests. Real carriers in such a crystal may hop as small polarons, which are left out.", "The remaining notes are on the crystal's structure and ground state.", "r²SCAN+U can choose the wrong magnetic order, or give one to a crystal that really has none."], "caution": "Some of these results are doubtful; see the notes after them.", "structure": {"cell": {"a": 5.018, "b": 5.139, "c": 5.425, "alpha": 63.25, "beta": 89.66, "gamma": 61.3}, "sites": [["Rh", "1a", 0, 0, 0], ["Ti", "1f", 0.5, 0, 0.5], ["F", "2i", 0.1335, 0.134, 0.254], ["F", "2i", 0.2525, 0.1405, 0.7342], ["F", "2i", 0.4251, 0.437, 0.28]], "relaxed_in": "r²SCAN+U (U = 1.4 eV on Ti)", "starting_structure": "a calculated one from the Alexandria database"}, "values": {"electron_mass_mₑ": 1.7, "electron_masses_by_direction_mₑ": {"at 17° from c": 1.0, "at 17° from a": 1.3, "normal to the ac plane": "over 50"}, "electron_density_of_states_mass_mₑ": 4.5, "effective_density_of_conduction_states_at_300_K_per_cm3": 2.4e+20, "distance_to_the_next_conduction_band_of_its_spin_eV": 0.58, "hole_mass_mₑ": 9.4, "hole_masses_by_direction_mₑ": {"at 29° from the normal to the ac plane": 4.8, "at 11° from c": 11, "at 11° from the normal to the bc plane": "over 50"}, "hole_density_of_states_mass_mₑ": 7.8, "effective_density_of_valence_states_at_300_K_per_cm3": 5.4e+20, "distance_to_the_next_valence_band_of_its_spin_eV": 0.21}, "ground_state": {"method": "r²SCAN+U", "program": "dft", "energy_above_hull_meV_per_atom": 65, "magnetic_order": "antiferromagnetic"}, "notes_on_the_results": {"notes": ["Electrons: 1.02 mₑ at 17° from c, 1.28 at 17° from a and 250 normal to the ac plane, with a harmonic mean of 1.69. Their density-of-states mass, with all bands and valleys, is 4.52 mₑ. At the edge's own wavevector, the next band of its spin lies 0.77 eV higher. Among the states within 0.1 eV of the edge, that vertical distance falls to about 0.58 eV.", "Holes: 4.78 mₑ at 29° from the normal to the ac plane, 11.0 at 11° from c and 56 at 11° from the normal to the bc plane, with a harmonic mean of 9.43. Their density-of-states mass, with all bands and valleys, is 7.77 mₑ. At the edge's own wavevector, the next band of its spin lies 0.31 eV lower. Among the states within 0.1 eV of the edge, that vertical distance falls to about 0.21 eV.", "The gap of these bands, 1.01 eV, is well under HSE06's, 2.58, so their edges may be other states than the real ones, or have other shapes.", "The magnetic cell is twice as large as the crystal's primitive cell. That folds the bands, so the next band can be the same one, brought from another wavevector.", "The remaining notes are on the crystal's structure and ground state.", "The crystal has moments on Rh, which has no U, and in our tests on such compounds the gap in r²SCAN+U was typically a third of HSE06's.", "The ground state leaves out spin–orbit coupling, which is strong on Rh, and can change or remove the moments, and with them the order and any gap."], "on_the_method": {"known_error": "We have no test on magnets or on bands as narrow as its holes', whose masses depend strongly on the functional and the U, and whose real carriers often hop as small polarons."}}, "run_times": {"this_property": ["r²SCAN+U single point with band energies, 6 runs (16 atoms, 192 k-points, spin-polarised): from 19 s (bands at 1 k-point) to 59 s (bands at 320 k-points) on 16 vCPUs (AMD EPYC), summing to 3.7 min.", "BoltzTraP2, band interpolation and Boltzmann transport (16 atoms, 10 bands, 664 irreducible k-points): 13 s on 4 vCPUs (AMD EPYC).", "Together these used 61 vCPU-minutes."]}}